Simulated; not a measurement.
{"formula": "Tb3CuSnS7", "space_group": "P6_3", "property": "point defect", "of": {"defect": "Ni on Sn's site"}, "method": {"name": "r²SCAN supercell at one k-point, searched from several starting structures in PBEsol, corrected for its size, and set against HSE06's band edges", "program": "VASP 6.6.1, with our DFT code for the band edges and the permittivity, and pydefect 0.10.1 for the correction", "known_error": "Twenty-nine levels of Ti to Cu, nearly all in tetrahedral semiconductors, were 0.2 eV from measured ones on average, but both in gaps of over 3.5 eV were 0.8 too high; formation energies were 0.5 eV off for Schottky and Frenkel pairs, nearly all in halides, and a like calculation of neutral oxygen vacancies was 0.8 eV off."}, "notes": ["Charges from +2 to −4 were calculated, in a supercell of 48 atoms whose images lie 9.8 Å apart. There, at one mean-value k-point, away from Γ, VASP relaxed 38 defect structures with PBEsol, and then, with r²SCAN, the best at each charge that the defect held. A relaxation stops, often at its first step in the second functional, once it is predicted to gain under 4 meV more in the first or 8 meV in the second, and that gain is counted. One that runs out of steps may have up to 50 meV left. The size correction (after Kumagai and Oba) uses a static permittivity of 14.5 to 15.6 by axis.", "The remaining notes are on the crystal's structure and ground state.", "Tb is calculated as trivalent, with its 4f electrons held in the core, so their moment and levels are left out. Its PAW file is pslibrary's, regenerated with an added f projector that was set by agreement with VASP.", "r²SCAN puts Cu's and Ag's filled d levels too high, so such a compound's gap is typically 0.6 to 1.1 eV too narrow, and can close.", "The ground state's values with spin–orbit coupling are our DFT code's without it, plus the changes that VASP finds in r²SCAN, since our DFT code can't add it with our PAW files that hold 4f electrons in the core."], "caution": "Some of these results are doubtful; see the notes after them.", "values": {"host_band_gap_eV": 2.56, "stable_charges": [0, -1, -2, -4], "further_charges_may_be_stable": true, "transition_levels": [{"charges": "0/-1", "above_valence_band_eV": 0.34, "below_conduction_band_eV": 2.22}, {"charges": "-1/-2", "above_valence_band_eV": 1.19, "below_conduction_band_eV": 1.38}, {"charges": "-2/-4", "above_valence_band_eV": 2.38, "below_conduction_band_eV": 0.18}], "formation_energy_with_fermi_level_at_valence_band_top_eV": {"+2": 2.77, "0": 2.74, "-1": 3.08, "-2": 4.27, "-3": 6.77, "-4": 9.03}, "formation_energy_with_fermi_level_in_mid_gap_eV": 1.7, "growth_for_these_energies": {"favours_the_defect": "most", "chemical_potentials_from_elements_at_0_K_eV": {"Ni": -0.94, "Sn": -0.48}, "in_equilibrium_with": ["solid SnS₂ from the Materials Project", "solid Sn₂S₃ from the Materials Project", "solid Cu₃SnS₄ from Alexandria", "solid Cu₂NiSn₃S₈ from the Materials Project"]}, "unpaired_electrons": {"0": 0, "-1": 3, "-2": 2, "-4": 2}, "capture_of_a_carrier": {"charge_before": -1, "captures": "electron", "zero_phonon_line_eV": 1.37, "relaxation_energy_eV": 0.38, "mean_phonon_energy_meV": 30, "huang_rhys_factor": 12.6, "classical_barrier_to_nonradiative_capture_eV": 0.66, "emission_peak_if_radiative_eV": 1.0, "emission_width_at_300_K_eV": 0.35}}, "structure": {"cell": {"a": 9.756, "c": 6.251}, "sites": [["Tb", "6c", 0.1522, 0.3601, 0], ["Cu", "2a", 0, 0, 0.1122], ["Sn", "2b", "1/3", "2/3", 0.4342], ["S", "2b", "1/3", "2/3", 0.815], ["S", "6c", 0.0829, 0.5615, 0.2555], ["S", "6c", 0.1152, 0.2604, 0.5802]], "relaxed_in": "r²SCAN", "starting_structure": "a calculated one from the Materials Project"}, "ground_state": {"method": "r²SCAN", "program": "our DFT code", "energy_above_hull_meV_per_atom": 1, "magnetic_order_without_4f_moments": "none"}, "notes_on_the_results": {"notes": ["Aligned by the mean electrostatic potential, HSE06's valence-band top lies 0.52 eV below r²SCAN's, and its conduction-band bottom 0.17 eV above r²SCAN's, whose gap is 1.88 eV with the supercell's settings. These values leave out spin–orbit coupling, which hardly changes the ground state's gap. The 4f electrons of Tb are held in the core, so any band edge, level or trapping that they would bring is left out. Unless it is said below, a deep level stays put while those edges move, so its depth changes by that edge's shift.", "The level (−2/−4) takes more than one electron at once (negative U), and there the charge −3 lies 0.12 eV higher. No positive state was found to be stable in the gap (though the crossing (+2/0) lies only 0.02 eV inside the valence band).", "At a charge of −2, with two unpaired electrons and 80% of the atoms' spin on one Ni, it has 4 S at 2.27 to 2.31 Å, where Sn had 4 S at 2.40 Å. At a charge of −1, with three unpaired electrons and 61% of the atoms' spin on one Ni, it has 4 S at 2.23 Å, where Sn had 4 S at 2.40 Å. At a charge of 0, it has 4 S at 2.12 to 2.19 Å, where Sn had 4 S at 2.40 Å. At a charge of −4, with two unpaired electrons and 67% of the atoms' spin on one Ni, it has 4 S at 2.28 to 2.39 Å, where Sn had 4 S at 2.40 Å.", "At a charge of +2 it or the atoms near it can rearrange, but the best such structure that was found misses being stable by 0.04 eV where it comes nearest: it has 4 S at 2.10 to 2.17 Å, where Sn had 4 S at 2.40 Å, and one S atom has moved 1.6 Å off its site, and two S have formed a bond of 2.14 Å.", "These energies put the crystal 1 meV per atom above its competing phases of other formulas, which is within the functional's error, so it is taken as level with them, which narrows the chemical potentials' range or fixes them.", "At a charge of −1 the defect can capture an electron from the conduction-band bottom, which frees 1.37 eV. The atoms then move, by 2.2 amu^½ Å in mass-weighted distance, and give 0.38 eV to phonons, so the emission peaks at 1.00 eV. Of that relaxation, 0.16 eV is the correction for the cell's size, mostly for the ions' polarisation beyond it. The motion and its forces are only those within the cell. By the forces that set off that motion, the phonons' mean energy is 30 meV, and so the Huang–Rhys factor is 13. That makes the band 0.25 eV wide at half its height in the cold, and 0.35 eV at 300 K. The two states' parabolas cross 0.66 eV up, which is the classical barrier to capture without light. Any error in HSE06's gap passes into these energies. Stiff modes rule the phonons' mean energy, so the Huang–Rhys factor is a lower bound. This isn't the light of a transition within Ni's own d or f shells, which wasn't calculated. The electron is taken from its band's edge, though by this method it first traps itself in this crystal, by perhaps 0.28 eV, which would lower the zero-phonon line by as much. In our tests in GaN, this method's emission peaks were 0.15 to 0.9 eV too low.", "Where Ni has a partly filled d or f shell, its levels are less sure, since r²SCAN misplaces such a shell. At a charge of +2 a state with two unpaired electrons lay lowest in PBEsol, but had some of its charge in a band. So the one that was kept, with no unpaired electrons, may be an excited state, and that charge more stable than it seems. That near the conduction-band bottom, and at so high a charge, (−2/−4) may not lie in the gap at all, given the error of the correction for the cell's size.", "With the Fermi level less than 0.43 eV below the conduction-band bottom its energy is below zero, so it would form until it had pushed the Fermi level back.", "The size correction reaches 1.9 eV, so the energy at a charge of −4 is less sure. By this method, the last electron at a charge of −4 is bound hardly more deeply, if at all, than one that traps itself in the perfect crystal, which gains perhaps 0.28 eV with its self-interaction avoided. So it may belong or pass to the host, and that charge may not be stable. Only the nearest neighbours are listed, so longer bonds may be left out. HSE06 often makes so wide a gap too narrow, by a few tenths of an eV or, in the widest, by over 2 eV, so levels may lie further from one edge or both than is given, and one just inside the true gap may be missed. The edges' error also passes into the formation energies of charged states, and of those with a shallow or localised carrier."]}, "run_times": {"this_property": ["Our DFT code, r²SCAN single point (24 atoms, 36 k-points): 23 s on 4 vCPUs (AMD EPYC).", "Our DFT code, HSE06 single point with band energies (24 atoms, 36 k-points, bands at 1 k-point): 4.8 min on 16 vCPUs (AMD EPYC).", "Our DFT code, r²SCAN single point with band energies (24 atoms, 45 k-points, bands at 4 k-points): 35 s on 4 vCPUs (AMD EPYC).", "Our DFT code, r²SCAN DFPT Γ-point phonons, permittivity and Born charges with their ground state (24 atoms, 45 k-points, 288-point k-mesh for the field's response in a reduced basis): 32 min on 16 vCPUs (AMD EPYC).", "pydefect, finite-size charge corrections, 45 runs: 2 to 3 s each on 4 vCPUs, summing to 95 s.", "Its runs, timed or not, include those on the perfect crystal, and any on an element, but not those behind its hull of competing phases."]}}